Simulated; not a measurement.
{"formula": "GaSnS2", "space_group": "I4/mcm", "property": "Mössbauer parameters", "of": {"nucleus": "119Sn"}, "method": {"name": "r²SCAN", "program": "dft", "known_error": "In our tests its isomer shifts missed 27 measured ones by 0.12 mm/s on average, and its splittings were typically a quarter off, and too large for tin(II)."}, "notes": ["The parameters are for atoms at rest. Velocities are for the γ ray of 23.87 keV. The splitting has the sign of eQVzz, for the excited level's tabulated quadrupole moment Q of −132 mb (Stone, IAEA, INDC(NDS)-0833, 2021).", "The isomer shift is against CaSnO₃ or SnO₂, from the density at the nucleus by a straight line that is fitted to the measured shifts of 27 sites. How well it ranks similar crystals hasn't been tested.", "Spin–orbit coupling is left out, which can move the gradients at and beside Sn. In our tests it moved some heavy elements' by next to nothing, and Bi's in Bi₂Se₃ by over half."], "values": {"sites": {"Sn": {"isomer_shift_mm_per_s": 3.52, "quadrupole_splitting_mm_per_s": 3.34, "Vzz_1e21_V_per_m2": -40.3, "asymmetry": 0, "Vzz_axis": "along c (towards a neighbouring Sn)"}}}, "structure": {"cell": {"a": 7.84, "c": 6.265}, "sites": [["Ga", "4b", 0, 0.5, 0.25], ["Sn", "4c", 0, 0, 0], ["S", "8h", 0.1539, 0.6539, 0]], "relaxed_in": "r²SCAN", "starting_structure": "a calculated one from the Alexandria database"}, "ground_state": {"method": "r²SCAN", "program": "dft", "energy_above_hull_meV_per_atom": 116, "magnetic_order": "none"}, "notes_on_the_results": {"notes": ["By Löwdin's projections, Sn's valence shell holds 1.81 s and 1.93 p electrons, of which the p orbital along the axis of Vzz holds 0.96 electrons, and the two across it 0.48 each on average. These counts move charge from anions to cations, so they compare only between sites with like neighbours, and to about 0.03 electron. In our tests such counts followed large changes of a gradient, but not always those of about 10%. In a few test crystals an s electron was worth about +3.6 mm/s of shift, and a p electron −0.4."]}, "run_times": {"this_property": ["r²SCAN single point with electric field gradients (8 atoms, 13×13×13 k-mesh): 12 s on 16 vCPUs (AMD EPYC).", "r²SCAN single point with electric field gradients (8 atoms, 10×10×10 k-mesh): 18 s on 4 vCPUs (AMD EPYC).", "r²SCAN single point (8 atoms, 8×8×8 k-mesh): 14 s on 4 vCPUs (AMD EPYC).", "Together these used 5.3 vCPU-minutes."]}}